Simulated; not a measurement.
{"formula": "RhSnS", "space_group": "P2_1/c", "property": "point defect", "of": {"defect": "Br on S's site"}, "method": {"name": "HSE06 supercell at one k-point, with the atoms held where r²SCAN left them after a search in PBEsol, and corrected for its size", "program": "VASP 6.6.1, with our DFT code for the band gap and the permittivities, our DFT code for the step to the valence-band top, and pydefect 0.10.1 for the correction", "known_error": "Twenty donors' levels were 0.13 eV from measured ones on average, but the eight deeper than 0.1 eV were 0.3 off and the worst 1.2. Any check of this hybrid's levels against measurement, here or in the notes, used r²SCAN's step from the supercell's highest filled level to the valence-band top. None was repeated with the hybrid's own step, which is used here. That step is calculated in our DFT code, and is taken to be the same in VASP."}, "notes": ["Charges from +1 to −1 were calculated, in a supercell of 72 atoms whose images lie 11.7 Å apart. There, at one mean-value k-point, away from Γ, VASP relaxed ten defect structures with PBEsol, and then, with r²SCAN, the best at each charge that the defect held. A relaxation stops, often at its first step in the second functional, once it is predicted to gain under 4 meV more in the first or 8 meV in the second, and that gain is counted. One that runs out of steps may have up to 50 meV left. The size correction (after Kumagai and Oba) uses a static permittivity of 30 to 41 by axis.", "Only the nearest neighbours are listed, so longer bonds may be left out."], "caution": "Some of these results are doubtful; see the notes after them.", "values": {"host_band_gap_eV": 0.55, "stable_charges": [1, 0], "further_charges_may_be_stable": true, "transition_levels": [{"charges": "+1/0", "above_valence_band_eV": null, "below_conduction_band_eV": null}]}, "structure": {"cell": {"a": 6.234, "b": 6.208, "c": 6.264, "beta": 111.93}, "sites": [["Rh", "4e", 0.2024, 0.0128, 0.1945], ["Sn", "4e", 0.3516, 0.6319, 0.1272], ["S", "4e", 0.1499, 0.1313, 0.8186]], "relaxed_in": "r²SCAN", "starting_structure": "a calculated one from the Alexandria database"}, "ground_state": {"method": "r²SCAN", "program": "our DFT code", "energy_above_hull_meV_per_atom": 0, "magnetic_order": "none"}, "notes_on_the_results": {"notes": ["VASP then ran HSE06 on two of the defect's structures and on the perfect cell, with the atoms held. Those are the states that were stable in r²SCAN or might become so, and the hybrid hasn't tested any other charge. The valence-band top is the perfect cell's highest level, moved by HSE06's own step from its k-point to the true top, and the gap of 0.6 eV is HSE06's by our DFT code. These values leave out spin–orbit coupling, which hardly changes the ground state's gap. The step from the perfect cell's highest filled level to the valence-band top is 0.40 eV, by two HSE06 runs in our DFT code on r²SCAN's structures: the perfect supercell at its one k-point, and the crystal's own cell on a k-mesh. Having only one k-point shifts that level, usually downwards through the exact exchange, and counting the step from it cancels that error.", "A carrier that is widely spread in r²SCAN isn't shown to be localised in the hybrid. In so small a cell its exchange with itself and the size correction then make its level too deep, so that isn't settled.", "As the Fermi level rises through the gap, the defect's charge goes from +1 to 0. (+1/0) isn't settled, and came out 0.11 eV above the valence-band top and 0.45 eV below the conduction-band bottom. No negative state was found to be stable in the gap.", "Counting from the valence-band top, the study from r²SCAN's energies, in the same gap, has (+1/0) at 0.34 eV.", "At a charge of +1, it has 3 Rh at 2.47 to 2.52 Å and 1 Sn at 2.79 Å, where S had 3 Rh at 2.34 to 2.41 Å and 1 Sn at 2.61 Å. At a charge of 0, with one unpaired electron and 55% of the atoms' spin on two Rh and one S, it has 3 Rh at 2.53 to 2.55 Å and 1 Sn at 2.77 Å, where S had 3 Rh at 2.34 to 2.41 Å and 1 Sn at 2.61 Å.", "This method has missed carriers that trap themselves on low-spin Co in its oxides, so it may miss one on Rh here, and a level near a band edge may in truth be deeper. At a charge of −1 the extra electrons spread widely from each of the search's usual starting structures that settled in PBEsol, whose conduction band lies too low. So four distorted starting structures were relaxed again at a k-point where that band lies 0.15 eV higher. None gave a settled structure with those electrons localised in the gap. A DX centre isn't ruled out.", "The remaining notes are on the crystal's structure and ground state.", "In r²SCAN, a gap as narrow as this crystal's is often half the real one, or less."]}, "run_times": {"this_property": ["Our DFT code, r²SCAN single point (12 atoms, 40 k-points): 14 s on 4 vCPUs (Intel Xeon Platinum 8175M).", "Our DFT code, HSE06 single point with band energies, 2 runs (12 atoms, 72 k-points): 3.5 min (bands at 5 k-points) and 3.7 min (bands at 7 k-points) on 16 vCPUs.", "Our DFT code, HSE06 single point (12 atoms, 72 k-points): 1.9 min on 16 vCPUs (AMD EPYC).", "Our DFT code, r²SCAN single point with band energies (12 atoms, 90 k-points, bands at 4 k-points): 6 s on 16 vCPUs (AMD EPYC).", "Our DFT code, r²SCAN DFPT Γ-point phonons, permittivity and Born charges with their ground state (12 atoms, 180 k-points, 8×8×8 k-mesh for the density and further k-points of its own for the field's response): 4.0 min on 16 vCPUs (AMD EPYC).", "pydefect, finite-size charge corrections, 11 runs: 2 s each on 4 vCPUs, summing to 22 s.", "Our DFT code, HSE06 single point of the perfect supercell for the step to the valence-band top (72 atoms, 1 k-point): 2.3 min on 16 vCPUs (Intel Xeon).", "Our DFT code, HSE06 single point with band edges for the step to the valence-band top (12 atoms, 100 k-points): 2.8 min on 16 vCPUs (Intel Xeon).", "Its runs, timed or not, include those on the perfect crystal, and the semilocal search for the defect's structures."]}}